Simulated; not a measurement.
{"formula": "C6H6ClN", "space_group": "P2_1/c", "property": "refractive index and optical absorption", "method": {"name": "r²SCAN+rVV10 by independent particles, moved to HSE06's gap, without excitons, local fields, phonons or spin–orbit coupling", "program": "dft", "known_error": "In our tests on three crystals of molecules or rare-gas atoms the refractive index was 6 to 9% too high, partly because their relaxed cells are denser than the measured ones."}, "notes": ["Local fields, which are strong in a molecule or a molecular ion, would lower the index most along its bonds, and can halve the birefringence.", "The onsets rest on HSE06's gap, which is too narrow in such crystals, and leave out excitons, which lower a real edge and so take back much of that error, or reverse it. In our two tests, that gap lay 0.3 and 0.4 eV above the measured edge of absorption.", "Coordinates of k are in the reciprocal axes of the conventional cell.", "The remaining notes are on the crystal's structure and ground state.", "In a crystal of molecules, the gap in r²SCAN+rVV10 was typically 35 to 45% narrower than by G₀W₀ in our tests."], "values": {"refractive_index_at_long_wavelengths": 1.74, "electronic_permittivity": 3.04, "refractive_index_at_589_nm": 1.78, "refractive_index_at_589_nm_by_polarisation": {"along b": 1.72, "at 22° from c": 1.73, "at 26° from a": 1.87}, "birefringence_at_long_wavelengths": 0.131, "birefringence_at_589_nm": 0.147, "abbe_number": 31, "onset_of_direct_absorption_at_1_per_μm_eV": 5.23, "onset_above_band_gap_eV": 0.05, "onset_of_direct_absorption_at_10_per_μm_eV": 5.56, "direct_absorption_at_589_nm_per_μm": 0, "efficiency_of_an_ideal_solar_cell_0.5_μm_thick_by_direct_absorption_percent": 0.0}, "structure": {"cell": {"a": 6.49, "b": 9.902, "c": 8.871, "beta": 93.55}, "sites": [["C", "4e", 0.0136, 0.1706, 0.0667], ["C", "4e", 0.057, 0.0312, 0.2859], ["C", "4e", 0.1412, 0.119, 0.1842], ["C", "4e", 0.1514, 0.499, 0.235], ["C", "4e", 0.1931, 0.632, 0.4454], ["C", "4e", 0.3359, 0.6828, 0.5709], ["H", "4e", 0.0738, 0.2379, -0.0165], ["H", "4e", 0.1515, 0.5132, 0.878], ["H", "4e", 0.2223, 0.0701, 0.6584], ["H", "4e", 0.2547, 0.7204, 0.666], ["H", "4e", 0.3039, 0.1449, 0.1949], ["H", "4e", 0.4509, 0.6071, 0.6064], ["N", "4e", 0.2754, 0.5478, 0.3473], ["Cl", "4e", 0.4802, 0.6733, 1.0047]], "relaxed_in": "r²SCAN+rVV10", "starting_structure": "a measured one from the Crystallography Open Database"}, "ground_state": {"method": "r²SCAN+rVV10", "program": "dft", "energy_above_hull_meV_per_atom": 283, "magnetic_order": "none"}, "notes_on_the_results": {"notes": ["Every transition is moved up by 1.20 eV, which makes the least direct gap 5.20 eV, as in HSE06. The band gap in HSE06 is 5.17 eV, and without phonons nothing is absorbed between the two.", "The transition across r²SCAN+rVV10's least direct gap, at a point near k = (0.5, 0.29, −0.08), is weak: its Kane energy 2|p|²/m is 0.03 eV, as a mean over polarisations. The first transition at that point whose mean Kane energy is 1 eV or more lies 0.48 eV higher.", "Some polarisation reaches 1 per μm at 5.20 eV, and at 5.46 eV all of them do, a spread of 0.25 eV. The first polarisation lies along b and the last at 34° from a, 90° apart.", "Up to 12 eV, the mean ε₂, smoothed by 0.1 eV, has 5 peaks, of which the lowest in energy and the most prominent are 4.5 at 5.9 eV, 5.1 at 6.5 eV, 3.6 at 7.0 eV and 1.4 at 9.1 eV.", "The remaining notes are on the crystal's structure and ground state.", "Its volume ends 7% smaller than in the measured structure from which it began. The calculation leaves out thermal and zero-point expansion.", "Another structure of this formula, a measured one (COD 1520159) in space group Pnma, made of separate C₆H₆NCl molecules whose atoms are bonded differently, lies 31 meV per atom below the crystal."]}, "run_times": {"this_property": ["HSE06 single point with band energies (56 atoms, 12 k-points, bands at 9 k-points): 68 s on 16 vCPUs (Intel Xeon).", "r²SCAN+rVV10 single point with independent-particle optics (56 atoms, 36 k-points, 18-point k-mesh for the optics, 221 bands, k·p interpolation between the k-points): 21 s on 16 vCPUs (AMD EPYC).", "r²SCAN+rVV10 single point with independent-particle optics (56 atoms, 36 k-points, 1 k-point for the optics, 85 empty bands): 43 s on 16 vCPUs (Intel Xeon).", "Together these used 35 vCPU-minutes."]}}